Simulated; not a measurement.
{"formula": "MgGaAlO4", "space_group": "P4_122", "property": "dielectric response", "method": {"name": "r²SCAN perturbation theory, at 0 K", "program": "dft", "known_error": "In our tests against measurements, in r²SCAN, electronic permittivities of main-group and closed-shell compounds were typically 4% too high (65 crystals), and static ones under 20 were 4% off (85, mostly measured at room temperature)."}, "notes": ["The indices and the reflectance, at normal incidence, hold well below the gap and above the vibrations, and the polarisability is by Clausius and Mossotti's relation. A single permittivity is a mean over directions, and the single index and the reflectance follow from the mean electronic permittivity. The principal indices are listed lowest first, and the birefringence is their spread.", "Tensors have x along a and y in the plane of a and b, and a Born tensor is that of the atom at its site's listed position, with a row for each direction of the field. An element's sites are numbered in the structure's order.", "The listed frequencies are harmonic, at Γ and transverse, with each degenerate set given once. Stability away from Γ wasn't calculated.", "The static permittivity is for a cell that keeps its shape, so it leaves out any part from a piezoelectric strain.", "The remaining notes are on the crystal's structure and ground state.", "The gap in r²SCAN is typically 20 to 30% too narrow, by our tests."], "structure": {"cell": {"a": 5.769, "c": 8.107}, "sites": [["Mg", "4a", 0, 0.2483, 0], ["Ga", "4c", 0.254, 0.254, 0.375], ["Al", "4b", 0.5, 0.2478, 0], ["O", "8d", 0.0183, 0.2653, 0.7474], ["O", "8d", 0.2648, 0.4854, 0.985]], "relaxed_in": "r²SCAN", "starting_structure": "a calculated one from the Open Quantum Materials Database"}, "values": {"static_permittivity": 8.6, "electronic_permittivity": 3.24, "ionic_permittivity": 5.36, "refractive_index": 1.8, "principal_refractive_indices": [1.798, 1.8, 1.8], "birefringence": 0.001, "reflectance_below_the_gap": 0.082, "electronic_polarisability_Å3_per_formula_unit": 6.88, "static_permittivity_tensor": [[8.55, 0, 0], [0, 8.55, 0], [0, 0, 8.7]], "electronic_permittivity_tensor": [[3.24, 0, 0], [0, 3.24, 0], [0, 0, 3.23]], "born_charges_e": [{"site": "Mg", "mean": 2.04, "tensor": [[2.04, 0, 0.09], [0, 2.03, 0], [0.07, 0, 2.04]]}, {"site": "Ga", "mean": 2.84, "tensor": [[2.85, -0.01, 0.01], [-0.01, 2.85, -0.01], [-0.02, 0.02, 2.82]]}, {"site": "Al", "mean": 3.04, "tensor": [[2.87, 0, -0.08], [0, 3.23, 0], [-0.12, 0, 3.02]]}, {"site": "O1", "mean": -1.95, "tensor": [[-2.28, -0.16, -0.32], [-0.16, -1.76, 0], [-0.32, -0.03, -1.82]]}, {"site": "O2", "mean": -2.0, "tensor": [[-1.73, 0.16, -0.03], [0.13, -2.15, -0.3], [-0.01, -0.32, -2.12]]}], "infrared_active_frequencies_cm-1": [194, 216, 218, 224, 238, 245, 248, 317, 333, 335, 366, 378, 395, 446, 449, 464, 469, 483, 492, 505, 516, 524, 535, 544, 585, 593, 629, 633, 644, 718, 762], "permittivity_that_each_adds": [0.0, 0.0, 0.0, 0.0, 0.0, 0.29, 0.52, 0.02, 0.02, 0.0, 0.0, 0.07, 0.01, 0.28, 0.06, 1.34, 0.51, 0.66, 0.29, 0.26, 0.0, 0.04, 0.02, 0.01, 0.35, 0.21, 0.11, 0.24, 0.03, 0.0, 0.0], "other_optical_frequencies_cm-1": [169, 171, 191, 211, 221, 242, 334, 351, 371, 375, 383, 392, 399, 438, 446, 455, 486, 496, 521, 561, 577, 582, 597, 604, 621, 624, 630, 664, 747, 762], "highest_polar_longitudinal_frequency_cm-1": 808}, "ground_state": {"method": "r²SCAN", "program": "dft", "energy_above_hull_meV_per_atom": 0, "magnetic_order": "none"}, "notes_on_the_results": {"notes": ["Of the 5.36 that the ions add to the mean permittivity, 1.34 comes from the vibration at 464 cm⁻¹ (kinetic energy 53% Mg, 36% O and 11% Al), 0.66 from that at 483 cm⁻¹ (62% O and 35% Al) and 0.52 from that at 248 cm⁻¹ (44% Ga, 27% O, 15% Mg and 14% Al). The lowest vibration that adds 0.1 or more is at 245 cm⁻¹ (44% Ga, 29% O and 18% Mg), and adds 0.29. The polar vibrations' mean frequency, weighted by what each adds and taken over inverse squares, is 407 cm⁻¹.", "The lowest optical vibration's kinetic energy is 65% Ga, 17% O and 11% Mg, and the highest one's 100% O."]}, "run_times": {"this_property": ["r²SCAN DFPT Γ-point phonons, permittivity and Born charges with their ground state (28 atoms, 36 k-points, further k-points of its own for the field's response): 7 s on one H100 GPU."]}}